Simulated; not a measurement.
{"formula": "MnPd3O6", "space_group": "Cmmm", "property": "magnetic ground state among collinear orders", "method": {"name": "r²SCAN+U (U = 1.7 eV on Mn)", "program": "dft", "known_error": "On oxides and halides with a U in our tests, it told rightly whether a magnet has a net moment or is an antiferromagnet in 158 of 184, missed measured ordered moments by 0.3 μB on average, and gave an order to 10 of 11 that really have none. Its competing phases and elements may have used one too. Put on one zero, their energies agreed within 0.13 meV per atom in nine of ten, but about one magnetic run in fifty ended in another state."}, "notes": ["The moments are spins alone, and a site's is that within a sphere whose radius is about 0.4 of its atom's shortest bond.", "In our tests on oxides, the gap in r²SCAN with a U missed measured ones by 0.5 eV on average, and was about as often too wide as too narrow."], "caution": "Some of these results are doubtful; see the notes after them.", "values": {"magnetic_order": "antiferromagnetic", "kind_of_order_is_decided_in_this_method": true, "net_moment_μB_per_formula_unit": 0.0, "site_moments_μB": {"Mn": [4.2, -4.2]}, "list_of_orders": [{"order": "the ground state's order (spins opposed in all of the Mn–Mn pairs at 3.14 Å and all at 6.14 Å)", "energy_meV_per_magnetic_atom": -27}, {"order": "spins opposed in all of the Mn–Mn pairs at 3.14 Å and none at 6.14 Å", "energy_meV_per_magnetic_atom": -21}, {"order": "spins opposed in half of the Mn–Mn pairs at 3.14 Å and all at 6.14 Å", "energy_meV_per_magnetic_atom": -18.7}, {"order": "spins opposed in half of the Mn–Mn pairs at 3.14 Å and none at 6.14 Å", "energy_meV_per_magnetic_atom": -9.3}, {"order": "parallel spins", "energy_meV_per_magnetic_atom": 0}]}, "structure": {"cell": {"a": 7.15, "b": 9.997, "c": 3.125}, "sites": [["Mn", "2a", 0, 0, 0], ["Pd", "2b", 0.5, 0, 0], ["Pd", "4f", 0.25, 0.25, 0.5], ["O", "4j", 0, 0.1528, 0.5], ["O", "8p", 0.2088, 0.3732, 0]], "relaxed_in": "r²SCAN+U (U = 1.7 eV on Mn)", "starting_structure": "a calculated one, made by putting other elements into a structure from the Materials Project or the Crystallography Open Database and relaxing it with the learned potential PET-OMat"}, "ground_state": {"method": "r²SCAN+U", "program": "dft", "energy_above_hull_meV_per_atom": 13}, "notes_on_the_results": {"notes": ["By their coarse meshes of k-points, the list's energies can be several meV off.", "Spins are opposed in all of the Mn–Mn pairs at 3.12 Å.", "This is the lowest state found from 12 collinear starts. The list's distances and energies, per Mn, are from rougher runs with fewer k-points, on the structure relaxed from parallel spins. With the two compared states relaxed and with the full k-points, this state lies 30 meV per Mn below parallel spins. The list leaves out further states, from −7.1 up.", "The electrons with a U may settle in several states, and this is the lowest that a search found in this cell."]}}